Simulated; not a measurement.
{"series": "XPS lines: F, at the vacancy that O74 leaves in a stack of amorphous Al₂O₃ on amorphous InGa₃Zn₂O₈, and in stacks made from the same glass, by the channel's share of In among In and Ga", "what_changes": "the channel's share of In among In and Ga, and with it the glass's own bonds and built-in field, as it rearranged when its cations were replaced. So a change between members is partly an accident of this small cell, and needn't have the sign of the mean over a film. The atom with the hole differs too, as each member says", "about": "These values are gathered from the members' own records, and the series may have further members that aren't given here. A pair of members is compared in the methods that have both. The methods disagree on it if two put it in opposite orders, each by more than any stated margin, and it's otherwise too close to tell if one is within that margin. Signs are counted likewise. A percentage is null where the mean size is within the margin. Agreement between methods doesn't show that they're right.", "quantities": [{"quantity": "the added atom's F 1s binding energy from the valence edge of the first layer, in eV, with the defect in charge +1", "methods_and_checks": [{"for": ["50%: a vacancy of O, with F (built at O74), 2.3 Å into the amorphous InGaZnO₄ from interface 1: F271, added, with bonds to one Ga and one Zn"], "about": "XPS binding energies by ΔSCF in VASP 6.6.1, with plane waves to 420 eV and PAW potentials, in the screened hybrid HSE06, the meta-GGA r²SCAN and the GGA PBEsol, each self-consistent. A binding energy is the total energy with one core electron taken from one atom, less the ground state's, with the atoms held. The valence electrons relax about the hole. The hole is spherical and has no spin, and the other core electrons are frozen, so there are no multiplets, spin–orbit splittings, satellites or widths. The structures were relaxed beforehand in our DFT code's HSE06. The runs have the one k-point (¼, ¼, ¼). The electron leaves the cell, and the hole's periodic images are removed by this study's own solution of Komsa and Pasquarello's model, with the layers' calculated optical permittivities. That leaves a lone hole at its nearest interface, with the thick layer on each side going on for ever, and with any layer of under 8.5 Å between them as it is. No layer has free carriers. The defect has the lowest form that a search found near its site, from starts that were built by rule or proposed by learned potentials. It's named as it was built, and its bonds show what it became. Only a few of the added and near atoms have a hole. Most near ones were picked for a bond to an added atom or for the largest change of their potential in our DFT code, so they aren't typical. Each charge has the spin that a search for lower electronic states found in our DFT code, and keeps it with the hole. Of the charges that stayed at the defect, those given are up to three that HSE06 has lowest as the Fermi level crosses the upper half of the gap of amorphous InGaZnO₄, with the one at its top, and the neutral one of a bare O vacancy. None under −4 was tried, and those over +4 only for some impurities and added protons. The defect's own images are removed by that model too, with static permittivities, and its cell is lined up with the clean stack at the far atoms. Each binding energy is calculated as a difference from the same line in a gas, and put on an absolute scale by the measured F 1s at 694.23 eV in HF (as given in Huang, J. Chem. Theory Comput., 20, 7990, 2024). A shift uses no measured value. The valence edge of amorphous InGaZnO₄ is its bulk's, at the layer's middle in the clean stack, in each functional's own bands, and a crystal's includes spin–orbit coupling. Its distance from this cell's last filled level is our DFT code's, with r²SCAN's for PBEsol. A measurement from the Fermi level is higher by that level's height over the edge. Against measurements, this study's HSE06 values (r²SCAN's at metals) were off on average by 0.32 eV (28.4%) in 55 shifts of atoms at interfaces or defects (with the right sign in 50 of the 51 of 0.3 eV or more), 0.33 eV (12.1%) in 16 shifts between layers (with the right sign in 16 of the 16 of 0.3 eV or more) and 0.42 eV (42% of a typical shift of 1 eV) in 38 lines counted from another element's or from a metal's Fermi level. Our marks are 25% with nine right signs in ten for each of the first two groups, and 0.5 eV for the third. By those, the first misses. Without GeO₂'s values, whose miss led us to change Ge's PAW file, the first group was 0.29 eV (26.6%) off, and the first misses. 49 more measured values have no calculated one. A measured peak's assignment to a bonding is itself often inferred, and some were measured on another shell, as Ga's and Ge's 3d. As a test of the frozen core, HSE06's shifts between gas molecules were set against all-electron ΔSCF in PySCF: F 1s was, on average over 9 shifts, 0.05 eV (3%) off, mostly too large. Each value is one atom's, in one small model, and atoms of one bonding differ by a few tenths of an eV in a glass. The core is frozen but for the hole."}, {"for": ["75%: a vacancy of O, with F (built at O74), 2.6 Å into the amorphous In₃GaZn₂O₈ from interface 1: F271, added, with bonds to one In"], "about": "XPS binding energies by ΔSCF in VASP 6.6.1, with plane waves to 420 eV and PAW potentials, in the screened hybrid HSE06, the meta-GGA r²SCAN and the GGA PBEsol, each self-consistent. A binding energy is the total energy with one core electron taken from one atom, less the ground state's, with the atoms held. The valence electrons relax about the hole. The hole is spherical and has no spin, and the other core electrons are frozen, so there are no multiplets, spin–orbit splittings, satellites or widths. The structures were relaxed beforehand in our DFT code's HSE06. The runs have the one k-point (¼, ¼, ¼). The electron leaves the cell, and the hole's periodic images are removed by this study's own solution of Komsa and Pasquarello's model, with the layers' calculated optical permittivities. That leaves a lone hole at its nearest interface, with the thick layer on each side going on for ever, and with any layer of under 8.5 Å between them as it is. No layer has free carriers. The defect has the lowest form that a search found near its site, from starts that were built by rule or proposed by learned potentials. It's named as it was built, and its bonds show what it became. Only a few of the added and near atoms have a hole. Most near ones were picked for a bond to an added atom or for the largest change of their potential in our DFT code, so they aren't typical. Each charge has the spin that a search for lower electronic states found in our DFT code, and keeps it with the hole. Of the charges that stayed at the defect, those given are up to three that HSE06 has lowest as the Fermi level crosses the upper half of the gap of amorphous In₃GaZn₂O₈, with the one at its top, and the neutral one of a bare O vacancy. None under −4 was tried, and those over +4 only for some impurities and added protons. The defect's own images are removed by that model too, with static permittivities, and its cell is lined up with the clean stack at the far atoms. Each binding energy is calculated as a difference from the same line in a gas, and put on an absolute scale by the measured F 1s at 694.23 eV in HF (as given in Huang, J. Chem. Theory Comput., 20, 7990, 2024). A shift uses no measured value. The valence edge of amorphous In₃GaZn₂O₈ is its bulk's, at the layer's middle in the clean stack, in each functional's own bands, and a crystal's includes spin–orbit coupling. Its distance from this cell's last filled level is our DFT code's, with r²SCAN's for PBEsol. A measurement from the Fermi level is higher by that level's height over the edge. Against measurements, this study's HSE06 values (r²SCAN's at metals) were off on average by 0.32 eV (28.4%) in 55 shifts of atoms at interfaces or defects (with the right sign in 50 of the 51 of 0.3 eV or more), 0.33 eV (12.1%) in 16 shifts between layers (with the right sign in 16 of the 16 of 0.3 eV or more) and 0.42 eV (42% of a typical shift of 1 eV) in 38 lines counted from another element's or from a metal's Fermi level. Our marks are 25% with nine right signs in ten for each of the first two groups, and 0.5 eV for the third. By those, the first misses. Without GeO₂'s values, whose miss led us to change Ge's PAW file, the first group was 0.29 eV (26.6%) off, and the first misses. 49 more measured values have no calculated one. A measured peak's assignment to a bonding is itself often inferred, and some were measured on another shell, as Ga's and Ge's 3d. As a test of the frozen core, HSE06's shifts between gas molecules were set against all-electron ΔSCF in PySCF: F 1s was, on average over 9 shifts, 0.05 eV (3%) off, mostly too large. Each value is one atom's, in one small model, and atoms of one bonding differ by a few tenths of an eV in a glass. The core is frozen but for the hole."}], "members": [{"member": "50%: a vacancy of O, with F (built at O74), 2.3 Å into the amorphous InGaZnO₄ from interface 1: F271, added, with bonds to one Ga and one Zn", "HSE06": 682.97, "r²SCAN": 683.82, "PBEsol": 683.88}, {"member": "75%: a vacancy of O, with F (built at O74), 2.6 Å into the amorphous In₃GaZn₂O₈ from interface 1: F271, added, with bonds to one In", "HSE06": 683.35, "r²SCAN": 684.18, "PBEsol": 684.14}], "agreement": {"margin": 0.1, "all methods": {"on_each_member's_sign": {"agree": 2, "disagree": 0}, "on_each_pair's_order": {"agree": 1, "disagree": 0}}, "r²SCAN against HSE06": {"on_each_member's_sign": {"agree": 2, "disagree": 0}, "on_each_pair's_order": {"agree": 1, "disagree": 0}, "mean_difference": 0.84, "mean_absolute_difference_as_percent_of_the_mean_size": 0.1, "mean_absolute_difference_in_changes_between_members_as_percent_of_their_mean_size": 5.3}, "PBEsol against HSE06": {"on_each_member's_sign": {"agree": 2, "disagree": 0}, "on_each_pair's_order": {"agree": 1, "disagree": 0}, "mean_difference": 0.85, "mean_absolute_difference_as_percent_of_the_mean_size": 0.1, "mean_absolute_difference_in_changes_between_members_as_percent_of_their_mean_size": 31.6}}}, {"quantity": "the change that the defect makes in an atom's O 1s binding energy, in eV, with the defect in charge +1", "methods_and_checks": [{"for": ["50%: a vacancy of O, with F (built at O74), 2.3 Å into the amorphous InGaZnO₄ from interface 1: O268, 2.7 Å from the defect's centre, with bonds to two Ga and one Al"], "about": "XPS binding energies by ΔSCF in VASP 6.6.1, with plane waves to 420 eV and PAW potentials, in the screened hybrid HSE06, the meta-GGA r²SCAN and the GGA PBEsol, each self-consistent. A binding energy is the total energy with one core electron taken from one atom, less the ground state's, with the atoms held. The valence electrons relax about the hole. The hole is spherical and has no spin, and the other core electrons are frozen, so there are no multiplets, spin–orbit splittings, satellites or widths. The structures were relaxed beforehand in our DFT code's HSE06. The runs have the one k-point (¼, ¼, ¼). The electron leaves the cell, and the hole's periodic images are removed by this study's own solution of Komsa and Pasquarello's model, with the layers' calculated optical permittivities. That leaves a lone hole at its nearest interface, with the thick layer on each side going on for ever, and with any layer of under 8.5 Å between them as it is. No layer has free carriers. The defect has the lowest form that a search found near its site, from starts that were built by rule or proposed by learned potentials. It's named as it was built, and its bonds show what it became. Only a few of the added and near atoms have a hole. Most near ones were picked for a bond to an added atom or for the largest change of their potential in our DFT code, so they aren't typical. Each charge has the spin that a search for lower electronic states found in our DFT code, and keeps it with the hole. Of the charges that stayed at the defect, those given are up to three that HSE06 has lowest as the Fermi level crosses the upper half of the gap of amorphous InGaZnO₄, with the one at its top, and the neutral one of a bare O vacancy. None under −4 was tried, and those over +4 only for some impurities and added protons. The defect's own images are removed by that model too, with static permittivities, and its cell is lined up with the clean stack at the far atoms. Each binding energy is calculated as a difference from the same line in a gas, and put on an absolute scale by the measured O 1s at 539.9 eV in H₂O (as given in Huang, J. Chem. Theory Comput., 20, 7990, 2024). A shift uses no measured value. The valence edge of amorphous InGaZnO₄ is its bulk's, at the layer's middle in the clean stack, in each functional's own bands, and a crystal's includes spin–orbit coupling. Its distance from this cell's last filled level is our DFT code's, with r²SCAN's for PBEsol. A measurement from the Fermi level is higher by that level's height over the edge. Against measurements, this study's HSE06 values (r²SCAN's at metals) were off on average by 0.32 eV (28.4%) in 55 shifts of atoms at interfaces or defects (with the right sign in 50 of the 51 of 0.3 eV or more), 0.33 eV (12.1%) in 16 shifts between layers (with the right sign in 16 of the 16 of 0.3 eV or more) and 0.42 eV (42% of a typical shift of 1 eV) in 38 lines counted from another element's or from a metal's Fermi level. Our marks are 25% with nine right signs in ten for each of the first two groups, and 0.5 eV for the third. By those, the first misses. Without GeO₂'s values, whose miss led us to change Ge's PAW file, the first group was 0.29 eV (26.6%) off, and the first misses. 49 more measured values have no calculated one. A measured peak's assignment to a bonding is itself often inferred, and some were measured on another shell, as Ga's and Ge's 3d. Of the shifts in the first two groups, O's 12 were 0.50 eV (32.1%) off. As a test of the frozen core, HSE06's shifts between gas molecules were set against all-electron ΔSCF in PySCF: O 1s was, on average over 15 shifts, 0.02 eV (1%) off. Each value is one atom's, in one small model, and atoms of one bonding differ by a few tenths of an eV in a glass. The core is frozen but for the hole."}, {"for": ["75%: a vacancy of O, with F (built at O74), 2.6 Å into the amorphous In₃GaZn₂O₈ from interface 1: O268, 2.8 Å from the defect's centre, with bonds to two In and one Al"], "about": "XPS binding energies by ΔSCF in VASP 6.6.1, with plane waves to 420 eV and PAW potentials, in the screened hybrid HSE06, the meta-GGA r²SCAN and the GGA PBEsol, each self-consistent. A binding energy is the total energy with one core electron taken from one atom, less the ground state's, with the atoms held. The valence electrons relax about the hole. The hole is spherical and has no spin, and the other core electrons are frozen, so there are no multiplets, spin–orbit splittings, satellites or widths. The structures were relaxed beforehand in our DFT code's HSE06. The runs have the one k-point (¼, ¼, ¼). The electron leaves the cell, and the hole's periodic images are removed by this study's own solution of Komsa and Pasquarello's model, with the layers' calculated optical permittivities. That leaves a lone hole at its nearest interface, with the thick layer on each side going on for ever, and with any layer of under 8.5 Å between them as it is. No layer has free carriers. The defect has the lowest form that a search found near its site, from starts that were built by rule or proposed by learned potentials. It's named as it was built, and its bonds show what it became. Only a few of the added and near atoms have a hole. Most near ones were picked for a bond to an added atom or for the largest change of their potential in our DFT code, so they aren't typical. Each charge has the spin that a search for lower electronic states found in our DFT code, and keeps it with the hole. Of the charges that stayed at the defect, those given are up to three that HSE06 has lowest as the Fermi level crosses the upper half of the gap of amorphous In₃GaZn₂O₈, with the one at its top, and the neutral one of a bare O vacancy. None under −4 was tried, and those over +4 only for some impurities and added protons. The defect's own images are removed by that model too, with static permittivities, and its cell is lined up with the clean stack at the far atoms. Each binding energy is calculated as a difference from the same line in a gas, and put on an absolute scale by the measured O 1s at 539.9 eV in H₂O (as given in Huang, J. Chem. Theory Comput., 20, 7990, 2024). A shift uses no measured value. The valence edge of amorphous In₃GaZn₂O₈ is its bulk's, at the layer's middle in the clean stack, in each functional's own bands, and a crystal's includes spin–orbit coupling. Its distance from this cell's last filled level is our DFT code's, with r²SCAN's for PBEsol. A measurement from the Fermi level is higher by that level's height over the edge. Against measurements, this study's HSE06 values (r²SCAN's at metals) were off on average by 0.32 eV (28.4%) in 55 shifts of atoms at interfaces or defects (with the right sign in 50 of the 51 of 0.3 eV or more), 0.33 eV (12.1%) in 16 shifts between layers (with the right sign in 16 of the 16 of 0.3 eV or more) and 0.42 eV (42% of a typical shift of 1 eV) in 38 lines counted from another element's or from a metal's Fermi level. Our marks are 25% with nine right signs in ten for each of the first two groups, and 0.5 eV for the third. By those, the first misses. Without GeO₂'s values, whose miss led us to change Ge's PAW file, the first group was 0.29 eV (26.6%) off, and the first misses. 49 more measured values have no calculated one. A measured peak's assignment to a bonding is itself often inferred, and some were measured on another shell, as Ga's and Ge's 3d. Of the shifts in the first two groups, O's 12 were 0.50 eV (32.1%) off. As a test of the frozen core, HSE06's shifts between gas molecules were set against all-electron ΔSCF in PySCF: O 1s was, on average over 15 shifts, 0.02 eV (1%) off. Each value is one atom's, in one small model, and atoms of one bonding differ by a few tenths of an eV in a glass. The core is frozen but for the hole."}], "members": [{"member": "50%: a vacancy of O, with F (built at O74), 2.3 Å into the amorphous InGaZnO₄ from interface 1: O268, 2.7 Å from the defect's centre, with bonds to two Ga and one Al", "HSE06": 0.97, "r²SCAN": 0.93, "PBEsol": 0.87}, {"member": "75%: a vacancy of O, with F (built at O74), 2.6 Å into the amorphous In₃GaZn₂O₈ from interface 1: O268, 2.8 Å from the defect's centre, with bonds to two In and one Al", "HSE06": 0.7, "r²SCAN": 0.67, "PBEsol": 0.62}], "agreement": {"margin": 0.1, "all methods": {"on_each_member's_sign": {"agree": 2, "disagree": 0}, "on_each_pair's_order": {"agree": 1, "disagree": 0}}, "r²SCAN against HSE06": {"on_each_member's_sign": {"agree": 2, "disagree": 0}, "on_each_pair's_order": {"agree": 1, "disagree": 0}, "mean_difference": -0.035, "mean_absolute_difference_as_percent_of_the_mean_size": 4.2, "mean_absolute_difference_in_changes_between_members_as_percent_of_their_mean_size": 3.7}, "PBEsol against HSE06": {"on_each_member's_sign": {"agree": 2, "disagree": 0}, "on_each_pair's_order": {"agree": 1, "disagree": 0}, "mean_difference": -0.09, "mean_absolute_difference_as_percent_of_the_mean_size": 10.8, "mean_absolute_difference_in_changes_between_members_as_percent_of_their_mean_size": 7.4}}}, {"quantity": "the change that the defect makes in an atom's Zn 2p binding energy, in eV, with the defect in charge +1", "methods_and_checks": [{"for": ["50%: a vacancy of O, with F (built at O74), 2.3 Å into the amorphous InGaZnO₄ from interface 1: Zn44, bonded to the added F, with bonds to three O and one F"], "about": "XPS binding energies by ΔSCF in VASP 6.6.1, with plane waves to 420 eV and PAW potentials, in the screened hybrid HSE06, the meta-GGA r²SCAN and the GGA PBEsol, each self-consistent. A binding energy is the total energy with one core electron taken from one atom, less the ground state's, with the atoms held. The valence electrons relax about the hole. The hole is spherical and has no spin, and the other core electrons are frozen, so there are no multiplets, spin–orbit splittings, satellites or widths. The structures were relaxed beforehand in our DFT code's HSE06. The runs have the one k-point (¼, ¼, ¼). The electron leaves the cell, and the hole's periodic images are removed by this study's own solution of Komsa and Pasquarello's model, with the layers' calculated optical permittivities. That leaves a lone hole at its nearest interface, with the thick layer on each side going on for ever, and with any layer of under 8.5 Å between them as it is. No layer has free carriers. The defect has the lowest form that a search found near its site, from starts that were built by rule or proposed by learned potentials. It's named as it was built, and its bonds show what it became. Only a few of the added and near atoms have a hole. Most near ones were picked for a bond to an added atom or for the largest change of their potential in our DFT code, so they aren't typical. Each charge has the spin that a search for lower electronic states found in our DFT code, and keeps it with the hole. Of the charges that stayed at the defect, those given are up to three that HSE06 has lowest as the Fermi level crosses the upper half of the gap of amorphous InGaZnO₄, with the one at its top, and the neutral one of a bare O vacancy. None under −4 was tried, and those over +4 only for some impurities and added protons. The defect's own images are removed by that model too, with static permittivities, and its cell is lined up with the clean stack at the far atoms. Each binding energy is calculated as a difference from the same line in a gas, and put on an absolute scale by the measured Zn 2p₃/₂ at 1029.1 eV in Zn (as given in J. Chem. Phys., 68, 696, 1978). A shift uses no measured value. The valence edge of amorphous InGaZnO₄ is its bulk's, at the layer's middle in the clean stack, in each functional's own bands, and a crystal's includes spin–orbit coupling. Its distance from this cell's last filled level is our DFT code's, with r²SCAN's for PBEsol. A measurement from the Fermi level is higher by that level's height over the edge. Against measurements, this study's HSE06 values (r²SCAN's at metals) were off on average by 0.32 eV (28.4%) in 55 shifts of atoms at interfaces or defects (with the right sign in 50 of the 51 of 0.3 eV or more), 0.33 eV (12.1%) in 16 shifts between layers (with the right sign in 16 of the 16 of 0.3 eV or more) and 0.42 eV (42% of a typical shift of 1 eV) in 38 lines counted from another element's or from a metal's Fermi level. Our marks are 25% with nine right signs in ten for each of the first two groups, and 0.5 eV for the third. By those, the first misses. Without GeO₂'s values, whose miss led us to change Ge's PAW file, the first group was 0.29 eV (26.6%) off, and the first misses. 49 more measured values have no calculated one. A measured peak's assignment to a bonding is itself often inferred, and some were measured on another shell, as Ga's and Ge's 3d. As a test of the frozen core, HSE06's shifts between gas molecules were set against all-electron ΔSCF in PySCF: Zn 2p was, on average over 2 shifts, 0.07 eV (5%) too small. Each value is one atom's, in one small model, and atoms of one bonding differ by a few tenths of an eV in a glass. The core is frozen but for the hole."}, {"for": ["75%: a vacancy of O, with F (built at O74), 2.6 Å into the amorphous In₃GaZn₂O₈ from interface 1: Zn44, 2.5 Å from the defect's centre, with bonds to three O"], "about": "XPS binding energies by ΔSCF in VASP 6.6.1, with plane waves to 420 eV and PAW potentials, in the screened hybrid HSE06, the meta-GGA r²SCAN and the GGA PBEsol, each self-consistent. A binding energy is the total energy with one core electron taken from one atom, less the ground state's, with the atoms held. The valence electrons relax about the hole. The hole is spherical and has no spin, and the other core electrons are frozen, so there are no multiplets, spin–orbit splittings, satellites or widths. The structures were relaxed beforehand in our DFT code's HSE06. The runs have the one k-point (¼, ¼, ¼). The electron leaves the cell, and the hole's periodic images are removed by this study's own solution of Komsa and Pasquarello's model, with the layers' calculated optical permittivities. That leaves a lone hole at its nearest interface, with the thick layer on each side going on for ever, and with any layer of under 8.5 Å between them as it is. No layer has free carriers. The defect has the lowest form that a search found near its site, from starts that were built by rule or proposed by learned potentials. It's named as it was built, and its bonds show what it became. Only a few of the added and near atoms have a hole. Most near ones were picked for a bond to an added atom or for the largest change of their potential in our DFT code, so they aren't typical. Each charge has the spin that a search for lower electronic states found in our DFT code, and keeps it with the hole. Of the charges that stayed at the defect, those given are up to three that HSE06 has lowest as the Fermi level crosses the upper half of the gap of amorphous In₃GaZn₂O₈, with the one at its top, and the neutral one of a bare O vacancy. None under −4 was tried, and those over +4 only for some impurities and added protons. The defect's own images are removed by that model too, with static permittivities, and its cell is lined up with the clean stack at the far atoms. Each binding energy is calculated as a difference from the same line in a gas, and put on an absolute scale by the measured Zn 2p₃/₂ at 1029.1 eV in Zn (as given in J. Chem. Phys., 68, 696, 1978). A shift uses no measured value. The valence edge of amorphous In₃GaZn₂O₈ is its bulk's, at the layer's middle in the clean stack, in each functional's own bands, and a crystal's includes spin–orbit coupling. Its distance from this cell's last filled level is our DFT code's, with r²SCAN's for PBEsol. A measurement from the Fermi level is higher by that level's height over the edge. Against measurements, this study's HSE06 values (r²SCAN's at metals) were off on average by 0.32 eV (28.4%) in 55 shifts of atoms at interfaces or defects (with the right sign in 50 of the 51 of 0.3 eV or more), 0.33 eV (12.1%) in 16 shifts between layers (with the right sign in 16 of the 16 of 0.3 eV or more) and 0.42 eV (42% of a typical shift of 1 eV) in 38 lines counted from another element's or from a metal's Fermi level. Our marks are 25% with nine right signs in ten for each of the first two groups, and 0.5 eV for the third. By those, the first misses. Without GeO₂'s values, whose miss led us to change Ge's PAW file, the first group was 0.29 eV (26.6%) off, and the first misses. 49 more measured values have no calculated one. A measured peak's assignment to a bonding is itself often inferred, and some were measured on another shell, as Ga's and Ge's 3d. As a test of the frozen core, HSE06's shifts between gas molecules were set against all-electron ΔSCF in PySCF: Zn 2p was, on average over 2 shifts, 0.07 eV (5%) too small. Each value is one atom's, in one small model, and atoms of one bonding differ by a few tenths of an eV in a glass. The core is frozen but for the hole."}], "members": [{"member": "50%: a vacancy of O, with F (built at O74), 2.3 Å into the amorphous InGaZnO₄ from interface 1: Zn44, bonded to the added F, with bonds to three O and one F", "HSE06": 0.66, "r²SCAN": 0.62, "PBEsol": 0.56}, {"member": "75%: a vacancy of O, with F (built at O74), 2.6 Å into the amorphous In₃GaZn₂O₈ from interface 1: Zn44, 2.5 Å from the defect's centre, with bonds to three O", "HSE06": 0.72, "r²SCAN": 0.68, "PBEsol": 0.62}], "agreement": {"margin": 0.1, "all methods": {"on_each_member's_sign": {"agree": 2, "disagree": 0}, "on_each_pair's_order": {"agree": 0, "disagree": 0, "too_close_to_tell": 1}}, "r²SCAN against HSE06": {"on_each_member's_sign": {"agree": 2, "disagree": 0}, "on_each_pair's_order": {"agree": 0, "disagree": 0, "too_close_to_tell": 1}, "mean_difference": -0.04, "mean_absolute_difference_as_percent_of_the_mean_size": 5.8, "mean_absolute_difference_in_changes_between_members_as_percent_of_their_mean_size": null}, "PBEsol against HSE06": {"on_each_member's_sign": {"agree": 2, "disagree": 0}, "on_each_pair's_order": {"agree": 0, "disagree": 0, "too_close_to_tell": 1}, "mean_difference": -0.1, "mean_absolute_difference_as_percent_of_the_mean_size": 14.5, "mean_absolute_difference_in_changes_between_members_as_percent_of_their_mean_size": null}}}]}